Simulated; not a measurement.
{"formula": "RhSeBr", "space_group": "C2/m", "property": "relaxed structure and formation energy", "method": {"name": "r²SCAN+rVV10", "program": "dft", "known_error": "On layered crystals in our tests, it missed measured formation enthalpies by 0.08 eV per atom and volumes by 1.9% on average. Its competing phases and elements may have used any of our builds. Put on one zero, their energies agreed within 0.13 meV per atom in nine of ten, but about one magnetic run in fifty ended in another state."}, "notes": ["A learned potential took the relaxation's first steps, and DFT finished it. No distortion of lower symmetry was looked for, except any that an order of spins or orbitals brings, so the crystal may be unstable against one.", "The hull is built from a list of measured and predicted phases of these elements, in the same method. Most of those were relaxed by a learned potential and then loosely by DFT, which in a few left the potential's cell as it was.", "In our tests the cohesive energies of 22 transition metals missed by 0.4 eV per atom on average, and a compound carries its elements' errors in proportion.", "The formation energy is relative to fcc Rh, trigonal Se and solid Br₂.", "Our list of phases has no other structure of this formula, so none was compared."], "caution": "Some of these results are doubtful; see the notes after them.", "structure": {"cell": {"a": 13.191, "b": 3.562, "c": 6.516, "beta": 118.03}, "sites": [["Rh", "4i", 0.2484, 0, 0.2381], ["Se", "4i", 0.3576, 0, 0.0264], ["Br", "4i", 0.1234, 0, 0.4516]], "relaxed_in": "r²SCAN+rVV10", "before_relaxation": {"source": "a calculated one, made by putting other elements into a structure from the Materials Project or the Crystallography Open Database and relaxing it with the learned potential PET-OMat", "space_group": "C2/m", "cell": {"a": 14.143, "b": 3.612, "c": 6.595, "beta": 115.17}, "sites": [["Rh", "4i", 0.2486, 0, 0.2381], ["Se", "4i", 0.3476, 0, 0.0127], ["Br", "4i", 0.1355, 0, 0.4693]]}}, "values": {"formation_energy_eV_per_atom": -0.564, "energy_above_hull_meV_per_atom": 0, "cohesive_energy_eV_per_atom": 3.9, "band_gap_eV": 0.89, "gap_is_direct": false, "least_direct_gap_eV": 0.91, "density_g_per_cm3": 6.43, "volume_Å3_per_atom": 22.52, "magnetic_order": "none", "dimensions_of_bonding": 2, "is_polar": false, "nearest_neighbours_Å": {"Rh–Se": 2.42, "Rh–Br": 2.61}, "neighbours": {"Rh": "3 Se at 2.42 Å and 3 Br (1 at 2.61 and 2 at 2.63 Å) [RhSe₃Br₃ octahedron, angles 84 to 96°]", "Se": "3 Rh at 2.42 Å", "Br": "3 Rh (1 at 2.61 and 2 at 2.63 Å)"}, "shortest_distances_of_other_pairs_Å": {"Rh–Rh": 3.56}, "lowest_mixture_of_other_formulas": [{"formula": "Rh2Se3", "space_group": "Pbcn", "share_of_atoms": 0.556, "formation_energy_eV_per_atom": -0.523, "structure_is_from": "the Materials Project"}, {"formula": "RhBr3", "space_group": "C2/m", "share_of_atoms": 0.444, "formation_energy_eV_per_atom": -0.563, "structure_is_from": "the Materials Project"}], "energy_above_that_mixture_meV_per_atom": -23}, "notes_on_the_results": {"notes": ["Through its 3 Se and 3 Br, Rh shares edges with 6 Rh.", "The strongest bonds, judged by their lengths, form layers, and the shortest contact between those is Br–Br at 3.59 Å.", "No moments survive from a start with parallel spins.", "The band gap is indirect, from a point near k = (1.02, 0, −0.39) to the zone-boundary point k = (1, 0, −0.5). At their nearest, the two edges' k-points lie 0.12 Å⁻¹ apart. The least direct gap lies at the zone-boundary point k = (1, 0, −0.5). Here k is in the reciprocal axes of the conventional cell.", "In our tests on compounds of Rh, Ir, Pd, Pt or Au with oxygen or a halogen, so narrow a gap in r²SCAN+rVV10 was typically 45 to 65% narrower than HSE06's, which may itself be too wide."]}, "run_times": {"relaxation_and_ground_state": ["The learned potential PET-MAD, first guess at the structure, which DFT may not use (6 atoms): 36 s on 4 vCPUs (Intel Xeon).", "r²SCAN+rVV10 single point (6 atoms, 64 k-points, spin-polarised): 10 s on 4 vCPUs (AMD EPYC).", "r²SCAN+rVV10 relaxation (6 atoms, 64 k-points, 8 steps): 12 s on 4 vCPUs (AMD EPYC).", "r²SCAN+rVV10 relaxation (6 atoms, 288 k-points, 6 steps): 12 s on 16 vCPUs (AMD EPYC).", "r²SCAN+rVV10 single point with band energies (6 atoms, 200 k-points, bands at 284 k-points): 8 s on 16 vCPUs (AMD EPYC).", "r²SCAN+rVV10 single point with band energies (6 atoms, 200 k-points, bands at 25 k-points): 11 s on 4 vCPUs (AMD EPYC).", "Together these used 9.9 vCPU-minutes."]}}